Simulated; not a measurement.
{"formula": "LiBaB9O15", "space_group": "R-3c", "property": "the band gap as a Kohn–Sham gap plus an explicit derivative discontinuity", "method": {"name": "the GLLB-SC potential, starting from the crystal as relaxed in r²SCAN", "program": "GPAW 26.7.0", "run_in": "GLLB-SC", "in_general": "Kuisma and colleagues' potential (2010) models exact exchange, and jumps when an electron is added. It runs self-consistently on the ground state's structure, in any antiferromagnetic order, without spin–orbit coupling. Against measured gaps (Tran and Blaha's list, 2017), at measured cells, ours err by 0.35 eV without bias for 29 common s–p semiconductors. They average 0.8 eV too high for 19 wide-gap insulators, and 0.9 too low for four copper(I) compounds. GPAW gives the levels and the discontinuity, and our own scripts find the band edges. Any check in JDFTx uses pseudopotentials from an atomic solver of our own, since it can't read GPAW's files."}, "structure": {"cell": {"a": 11.019, "c": 17.066}, "sites": [["Li", "6a", 0, 0, 0.25], ["Ba", "6b", 0, 0, 0], ["B", "18e", 0.4309, 0, 0.25], ["B", "36f", 0.0652, 0.2688, 0.1888], ["O", "18e", 0.1725, 0, 0.25], ["O", "36f", 0.0158, 0.2686, 0.9723], ["O", "36f", 0.1056, 0.5513, 0.7936]], "relaxed_in": "r²SCAN", "starting_structure": "a measured one from the Crystallography Open Database"}, "values": {"band_gap_in_GLLB-SC_in_eV": 10.39, "excess_of_the_least_direct_gap_over_the_band_gap_in_GLLB-SC_in_eV": 0}, "notes_on_the_results": {"notes": ["Band gap in GLLB-SC, by GPAW, on the structure that r²SCAN gave: 10.39 eV, direct, at Γ.", "The Kohn–Sham levels lie 7.42 eV apart, and the derivative discontinuity raises the empty ones by 2.98 eV.", "Band gap in r²SCAN itself, by our DFT code in the ground state: 6.23 eV, direct, at Γ."]}, "run_times": {"this_calculation": ["GPAW, GLLB-SC ground state and band-edge search (52 atoms, 3×3×3 k-mesh): 60 min on 16 vCPUs (Intel Xeon)."]}}